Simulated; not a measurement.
{"formula": "Co2Pd", "space_group": "Pnma", "property": "plasma frequency and Fermi velocity", "method": {"name": "r²SCAN", "program": "The DFT code and BoltzTraP2 26.3.1", "known_error": "In our tests on 28 metals, its plasma frequencies missed the measured ones by 13% in the median and were mostly too high, most of all in the magnets Fe and FeSn, at 1.7 and 2.6 times the measured."}, "notes": ["BoltzTraP2 interpolated the bands from 4311 irreducible k-points. The sums over the Fermi surface are at 300 K, without spin–orbit coupling. The plasma frequency is Drude's, unscreened. All electrons are taken to have one mean free path λ, which isn't calculated. Correlations that make electrons heavier are left out.", "These are the figures of the magnetic order that is given, and can change much with that order.", "The remaining notes are on the crystal's structure and ground state.", "r²SCAN puts the magnetic metals Cr, Fe and Co too low in energy beside many of their compounds, so one that has been made can seem unstable, most of all where that element is among its competing phases.", "r²SCAN can give a metal moments that are too large, or that the real one lacks, and can choose the wrong order."], "structure": {"cell": {"a": 4.551, "b": 4.181, "c": 7.753}, "sites": [["Co", "4c", 0.1494, 0.25, 0.0013], ["Co", "4c", 0.1874, 0.25, 0.3248], ["Pd", "4c", 0.1457, 0.25, 0.6562]], "relaxed_in": "r²SCAN", "starting_structure": "a calculated one from the Alexandria database"}, "values": {"plasma_frequency_eV": 5.6, "rms_fermi_velocity_1e5_m_per_s": 5.08, "resistivity_times_mean_free_path_1e-16_ohm_m2": 11.5, "lowest_plasma_frequency_eV": 5.42, "highest_plasma_frequency_eV": 5.71, "resistivity_times_mean_free_path_along_best_axis_1e-16_ohm_m2": 10.4, "resistivity_times_mean_free_path_along_worst_axis_1e-16_ohm_m2": 13.1, "spin_polarisation_of_current_percent": 79}, "ground_state": {"method": "r²SCAN", "program": "dft", "energy_above_hull_meV_per_atom": 68, "magnetic_order": "ferromagnetic"}, "notes_on_the_results": {"notes": ["The plasma frequency is 5.71 eV along c, 5.67 along a and 5.42 along b, with a root mean square of 5.60.", "The resistivity times λ is 10.4 × 10⁻¹⁶ Ω m² along a, 11.4 along c and 13.1 along b, with a harmonic mean of 11.5.", "The mean plasma frequency is 5.30 eV for the majority spin and 1.81 eV for the minority spin, which add in squares. In these sums the two spins have 0.12 and 0.45 states per eV and atom, with root-mean-square velocities of 10.3 and 1.86 × 10⁵ m/s. With one relaxation time, the current's spin polarisation is 79%, in favour of the majority spin."]}, "run_times": {"this_property": ["r²SCAN single point with band energies, 32 runs (12 atoms, 630 k-points, spin-polarised): from 29 s (bands at 160 k-points) to 71 s (bands at 234 k-points) on 16 vCPUs, summing to 20 min.", "BoltzTraP2, band interpolation and Boltzmann transport, 4 runs (12 atoms, 18 bands): from 43 s (234 irreducible k-points) to 59 s (1,584 irreducible k-points) on 4 vCPUs (Intel Xeon), summing to 3.3 min.", "BoltzTraP2, band interpolation and Boltzmann transport (12 atoms, 18 bands, 4,311 irreducible k-points): 90 s on 32 vCPUs (AMD EPYC).", "Together these used 6.2 vCPU-hours."]}}